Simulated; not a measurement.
{"formula": "ZnBe2Se3", "space_group": "Cc", "property": "spin–orbit splittings at the band edges", "method": {"name": "r²SCAN with spin–orbit coupling", "program": "dft", "known_error": "In our tests on 11 semiconductors with no atom heavier than tellurium, r²SCAN's split-off energies were typically 5% under the measured ones (in Carrier and Wei, arXiv:cond-mat/0403409), while its gaps are usually too narrow, and its spin splittings have had only one test against measurement (Sakano et al., arXiv:1205.3005)."}, "notes": ["The bands, and so the gap, were made self-consistent with spin–orbit coupling, with no atom moved.", "Coordinates of k are in the reciprocal axes of the conventional cell.", "The remaining notes are on the crystal's structure and ground state.", "The gap in r²SCAN is typically 20 to 30% too narrow, by our tests."], "values": {"r²SCAN_gap_without_the_coupling_eV": 3.12, "r²SCAN_gap_with_the_coupling_eV": 3.0, "valence_top_at": "near k = (0, 0.01, 0)", "conduction_bottom_at": "zone-boundary point k = (0, 1, 0)", "valence_split_off_energy_eV": 0.41, "valence_spin_splitting_meV": 1, "valence_spin_splitting_coefficient_α_eV_Å": 0.06, "conduction_spin_splitting_meV": 0, "conduction_spin_splitting_coefficient_α_eV_Å": "under 0.05"}, "structure": {"cell": {"a": 6.517, "b": 11.323, "c": 6.505, "beta": 109.11}, "sites": [["Zn", "4a", 0, 0.0863, 0], ["Be", "4a", 0.0002, 0.4167, 0.9988], ["Be", "4a", 0.498, 0.2457, 0.9981], ["Se", "4a", 0.3606, 0.4049, 0.1067], ["Se", "4a", 0.3652, 0.2379, 0.63], ["Se", "4a", 0.3953, 0.0817, 0.1319]], "relaxed_in": "r²SCAN", "starting_structure": "a calculated one from the Alexandria database"}, "ground_state": {"method": "r²SCAN", "program": "dft", "energy_above_hull_meV_per_atom": 14, "magnetic_order": "none"}, "notes_on_the_results": {"notes": ["Without the coupling, the valence edge at Γ has three levels within 48 meV. With it, the second pair of levels there lies 29 meV lower than the first, and the third 423 meV lower. That fits one threefold level which the crystal field has split, with a split-off energy of 407 meV, though the levels' orbitals weren't examined.", "Without the coupling, the conduction edge isn't a threefold level that lies clear of the other bands, so it gets no split-off energy.", "Spins at the valence edge: the band's two branches lie within 1 meV of each other. Near Γ they part by 2αk, with a linear coefficient α of 0.06 eV Å roughly across [0 0 1] and next to nothing along it. The spins circle round the point at right angles to k, in Rashba's pattern. Their component along any one axis makes up at most 53% of their squared length, with each direction of k weighted by its splitting squared.", "Spins at the conduction edge: the band's two branches lie within 1 meV of each other. Near the zone-boundary point k = (0, 1, 0) they have no splitting that is linear in k, or one with a coefficient under 0.05 eV Å."]}, "run_times": {"this_property": ["r²SCAN+SOC single point with band energies (12 atoms, 36 k-points, with a search for the band edges): 2.9 min on 16 vCPUs (AMD EPYC)."]}}